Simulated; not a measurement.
{"formula": "InGaS2", "space_group": "I4/mcm", "property": "lattice thermal conductivity", "of": {"temperature_K": 600}, "method": {"name": "the phonons' Boltzmann equation with three-phonon, four-phonon and isotope scattering but none by electrons, and wave-like tunnelling between branches, on forces from r²SCAN", "program": "The DFT code, phono3py 4.13 and FourPhonon 1.3, with our own scripts for the force constants", "known_error": "In our tests near 300 K, some in PBEsol, crystals that were too anharmonic for this method or had imaginary modes came out at 0.3 to 4 times the measured value."}, "notes": ["The crystal is taken as perfectly ordered, and any mixing of its elements on one kind of site, as in a solid solution, would usually lower the conductivity, and greatly if their masses differ widely.", "In r²SCAN the crystal has no gap, or one of under 0.1 eV. Heat that electrons carry, which is most of a good metal's, is left out, and so is their scattering of phonons. In our test, InAs, InSb and black phosphorus, whose calculated gaps are under 0.1 eV, came within 13% of their measured conductivities. Cu, TiC and θ-TaN came within 15% of the lattice's part in published calculations that have that scattering, but W was 4 times as high. Al was about 2 to 3.5 times as high as published even without it. TiN, HfN, TaC and NbC, which were checked for their high values, were 4 to 9 times as high as published lattice parts.", "The supercells' electrons are smeared by 0.2 eV, which weakens any anomaly that comes from the Fermi surface.", "Wavevectors q are in the reciprocal axes of the conventional cell."], "caution": "Some of these results are doubtful; see the notes after them.", "structure": {"cell": {"a": 7.892, "c": 5.907}, "sites": [["In", "4c", 0, 0, 0], ["Ga", "4b", 0, 0.5, 0.25], ["S", "8h", 0.156, 0.656, 0]], "relaxed_in": "r²SCAN", "starting_structure": "a calculated one from the Alexandria database"}, "values": {"conductivity_W_per_m_K": null}, "ground_state": {"method": "r²SCAN", "program": "dft", "energy_above_hull_meV_per_atom": 19, "magnetic_order": "none"}, "notes_on_the_results": {"notes": ["The conductivity isn't settled, since at 600 K the calculated widths of its phonons are on average 16.4% of their frequencies, counting none as over 100%, and we trust this perturbation theory only up to 8%. Without four-phonon scattering, whose calculated rates are unsure once they are so high, the mean width would be 6.8%. The fitted force constants give no imaginary phonon.", "The solution itself came to 0.99 W/(m K), as a mean over directions. That and the figures below may be far off, and count as no values. In our tests, crystals that were too anharmonic mostly came out at 0.4 to 0.9 times their measured conductivities, but CuI at 4 times. The force constants were fitted to the forces in 90 randomly displaced supercells, without the long-range forces of Born charges, which need a gap.", "By direction, the solution came to 0.43 W/(m K) in the plane of a and b, and 2.10 along c.", "The heat capacity is 1.76 MJ/(m³ K). In displacements as large as classical thermal motion's, the cubic forces are 26% of the harmonic ones. The strongest bonds set that figure, which says little of a loosely held atom. Over all the modes, most of which carry little heat, the phonons' widths are on average 16.4% of their frequencies, and would be 6.8% without four-phonon scattering. Four-phonon collisions make 39% of the scattering of those that carry the heat.", "Half of the heat is carried by phonons below 94 cm⁻¹, and nine tenths below 182, in a spectrum that reaches 397 and whose widest gap runs from 225 to 296. Half is carried by free paths of over 2.8 nm, in modes that hold 2.9% of the heat capacity. Half is carried by phonons that are faster than 2.8 km/s, and half by those that live longer than 0.86 ps. These medians follow whichever modes still carry the heat, so more scattering can raise them. Those figures are of the mean over directions. In the worst one, half of the heat is carried by modes that hold 0.13% of the heat capacity, and the carriers' velocities have a median component that way of 1.5 km/s, and their lifetimes a median of 4.5 ps. In the best, those are 3.1%, 3.2 km/s and 0.81 ps.", "By frequency, in steps of 25 cm⁻¹ from zero, the shares of the heat are 18, 18, 8, 9, 17, 9, 8, 6 and 3%, with 4% above 225. By branch, counted from the lowest at each wavevector, the first 6 carry 8, 20, 11, 2, 5 and 3%, and the other 18 together 52%.", "These are the 8 modes with the largest shares of the heat on this mesh of 1,078 wavevectors, each with its number of equivalent wavevectors, its frequency, speed and lifetime, and their joint share: branch 2 at q = (1/7, 0, 0), ×4, 14 cm⁻¹, 2.2 km/s, 56 ps, 5.4%; branch 3 at q = (1/7, 0, 1/11), ×8, 32 cm⁻¹, 3.9 km/s, 5.8 ps, 3.0%; branch 1 at q = (0, 0, 1/11), ×2, 12 cm⁻¹, 2.3 km/s, 53 ps, 2.4%; branch 2 at q = (0, 0, 1/11), ×2, 12 cm⁻¹, 2.3 km/s, 53 ps, 2.4%; branch 3 at q = (0, 0, 1/11), ×2, 26 cm⁻¹, 4.9 km/s, 11 ps, 2.2%; branch 2 at q = (1/7, 1/7, 0), ×4, 19 cm⁻¹, 2.0 km/s, 28 ps, 1.9%; branch 1 at q = (1/7, 0, 1/11), ×8, 16 cm⁻¹, 2.1 km/s, 9.5 ps, 1.3%; branch 3 at q = (1/7, 0, 0), ×4, 23 cm⁻¹, 3.8 km/s, 4.5 ps, 1.3%. The modes nearest Γ also stand for the longer waves that the mesh misses, so their shares, and those of the lowest frequencies, depend on the mesh. The four-phonon rates are sampled at random, so the lifetime and share of a mode that is scattered mostly that way can be far off.", "It would be 115% higher without four-phonon scattering, the same with one isotope of each element, and 1% lower by relaxation times, which treat every collision as resisting the flow. The rise without four-phonon scattering is more than those collisions' share suggests, partly since it rests on modes with little other scattering, which are sampled coarsely. Tunnelling between modes gives 18% of it, or 0.17 W/(m K), which is left out of the shares of the heat above. Our own correction for the longest sound waves, which phono3py's mesh samples poorly, gives 7% of the conductivity. In grains of 100 nm, whose walls scatter every phonon, it is 0.89 W/(m K), or 90% as much. That includes 0.17 W/(m K) of tunnelling, which was calculated again with the walls' scattering added to the modes' widths. Of the heat in those grains, tunnelling aside, half is carried below 103 cm⁻¹ and nine tenths below 195, and the lowest three branches carry 32%. With tunnelling, the conductivity within such a grain is 0.36 W/(m K) along a, 0.36 along b and 1.95 along c. Tunnelling isn't calculated again for the mean values without four-phonon scattering and with one isotope of each element, but is held at 0.17 W/(m K).", "By the fitted force constants, the lowest optical mode at Γ is 48 cm⁻¹, moving the atoms mostly along c, with 54% of its kinetic energy on In, 26% on Ga and 21% on S; and the lowest mode of the waves that double the cell, at q = (1/2, 1/2, 0), is 24 cm⁻¹, moving the atoms mostly perpendicular to c, with 90% of its kinetic energy on In and 10% on S. Under 40 cm⁻¹ the fit can be off by tens of cm⁻¹, and can hide a weak instability. A mode can be low because its atoms are heavy, so these shares needn't show which atom is held most loosely.", "At 600 K its phonons are strongly damped. Heat then also shifts their frequencies, which is left out, and can change the value by a third or more.", "In its harmonic spectrum, by frozen waves, a mode at Γ or on the zone's boundary is too soft, beside the calculation's noise, to be sure of its frequency or that it's real."]}, "run_times": {"this_property": ["Drawing of randomly displaced supercells: 1 s on 4 vCPUs (AMD EPYC).", "r²SCAN single point, 94 runs: from 9 s (24 atoms, 36 k-points) to 37 s (40 atoms, 4×4×4 k-mesh) on 16 vCPUs (AMD EPYC), summing to 26 min.", "phono3py and FourPhonon, phonon Boltzmann transport with three-phonon scattering and randomly sampled four-phonon processes, after a fit of force constants to given forces (8 atoms, 1,078 three-phonon q-points): 3.0 min on 16 vCPUs (AMD EPYC).", "Together these used 7.8 vCPU-hours."]}}